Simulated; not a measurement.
{"series": "Ions by the loss of O from MoOFₙ, in the gas", "what_changes": "the number of F ligands, n", "about": "These values are gathered from the members' own records, and the series may have further members that aren't given here. A pair of members is compared in the methods that have both. The methods disagree on it if two put it in opposite orders, each by more than any stated margin, and it's otherwise too close to tell if one is within that margin. Signs are counted likewise. A percentage is null where the mean size is within the margin. Agreement between methods doesn't show that they're right.", "quantities": [{"quantity": "the threshold at 0 K of dissociative attachment, with the electron on what is lost, in eV", "methods_and_checks": ["A threshold is the least energy that an electron has to bring for the parts at rest, with no barrier or resonance calculated, and a negative one means that the step gives out energy. Single points in PySCF, in a triple-zeta basis with diffuse functions (quadruple zeta for CCSD(T)), on ωB97X-D3(BJ) structures, with a shared spin–orbit shift and, unless the value is vertical, zero-point energy. A member may never have been made. Each ion has the lowest form that any start reached. Other isomers weren't searched for, and may lie lower. Thresholds of attachment aren't checked against measurements."], "members": [{"member": "e⁻ + MoO → Mo + O⁻", "ωB97M-V": 3.7, "PBE0-D3(BJ)": 3.68, "r²SCAN-D4": 3.85, "B2GP-PLYP-D3(BJ)": 4.08, "CCSD(T)": 3.94}, {"member": "e⁻ + MoOF → MoF + O⁻", "note": "ωB97M-V is 0.38 eV from CCSD(T) for this value, so the main value is unsure.", "ωB97M-V": 4.85, "PBE0-D3(BJ)": 4.86, "r²SCAN-D4": 5.03, "B2GP-PLYP-D3(BJ)": 5.29, "CCSD(T)": 5.23}, {"member": "e⁻ + MoOF2 → MoF2 + O⁻", "ωB97M-V": 5.17, "PBE0-D3(BJ)": 5.19, "r²SCAN-D4": 5.39, "B2GP-PLYP-D3(BJ)": 5.56, "CCSD(T)": 5.48}, {"member": "e⁻ + MoOF3 → MoF3 + O⁻", "note": "CCSD(T) is unsure, since its triples move it by 0.61 eV for this value.", "ωB97M-V": 4.33, "PBE0-D3(BJ)": 4.42, "r²SCAN-D4": 4.77, "B2GP-PLYP-D3(BJ)": 4.81, "CCSD(T)": 4.67}, {"member": "e⁻ + MoOF4 → MoF4 + O⁻", "note": "ωB97M-V is 0.52 eV from CCSD(T) for this value, so the main value is unsure. CCSD(T) is unsure, since its triples move it by 0.80 eV for this value.", "ωB97M-V": 4.1, "PBE0-D3(BJ)": 4.26, "r²SCAN-D4": 4.82, "B2GP-PLYP-D3(BJ)": 4.75, "CCSD(T)": 4.62}], "agreement": {"margin": 0.05, "all methods": {"on_each_member's_sign": {"agree": 5, "disagree": 0}, "on_each_pair's_order": {"agree": 9, "disagree": 0, "too_close_to_tell": 1}}, "PBE0-D3(BJ) against ωB97M-V": {"on_each_member's_sign": {"agree": 5, "disagree": 0}, "on_each_pair's_order": {"agree": 10, "disagree": 0}, "mean_difference": 0.052, "mean_absolute_difference_as_percent_of_the_mean_size": 1.4, "mean_absolute_difference_in_changes_between_members_as_percent_of_their_mean_size": 11.9}, "r²SCAN-D4 against ωB97M-V": {"on_each_member's_sign": {"agree": 5, "disagree": 0}, "on_each_pair's_order": {"agree": 9, "disagree": 0, "too_close_to_tell": 1}, "mean_difference": 0.342, "mean_absolute_difference_as_percent_of_the_mean_size": 7.7, "mean_absolute_difference_in_changes_between_members_as_percent_of_their_mean_size": 37.9}, "B2GP-PLYP-D3(BJ) against ωB97M-V": {"on_each_member's_sign": {"agree": 5, "disagree": 0}, "on_each_pair's_order": {"agree": 10, "disagree": 0}, "mean_difference": 0.468, "mean_absolute_difference_as_percent_of_the_mean_size": 10.6, "mean_absolute_difference_in_changes_between_members_as_percent_of_their_mean_size": 17.1}, "CCSD(T) against ωB97M-V": {"on_each_member's_sign": {"agree": 5, "disagree": 0}, "on_each_pair's_order": {"agree": 9, "disagree": 0, "too_close_to_tell": 1}, "mean_difference": 0.358, "mean_absolute_difference_as_percent_of_the_mean_size": 8.1, "mean_absolute_difference_in_changes_between_members_as_percent_of_their_mean_size": 17.1}}}, {"quantity": "the threshold at 0 K of dissociative ionisation, in eV", "methods_and_checks": ["A threshold is the least energy that an electron has to bring for the parts at rest, with no barrier or resonance calculated, and a negative one means that the step gives out energy. Single points in PySCF, in a triple-zeta basis with diffuse functions (quadruple zeta for CCSD(T)), on ωB97X-D3(BJ) structures, with a shared spin–orbit shift and, unless the value is vertical, zero-point energy. A member may never have been made. Each ion has the lowest form that any start reached. Other isomers weren't searched for, and may lie lower. The check that follows covers only the members that are marked as within it. On 16 measured thresholds of dissociative ionisation (of halomethanes, three hydrides and three carbonyls), ωB97M-V is off by a mean of 0.25 eV (2.1%), which passes the limit of 3% that was set beforehand, as do its trends."], "members": [{"member": "e⁻ + MoO → Mo⁺ + O + 2 e⁻", "note": "CCSD(T) is unsure, since its triples move it by 0.78 eV for this value.", "ωB97M-V": 12.08, "PBE0-D3(BJ)": 12.24, "r²SCAN-D4": 12.81, "B2GP-PLYP-D3(BJ)": 12.43, "CCSD(T)": 12.42}, {"member": "e⁻ + MoOF → MoF⁺ + O + 2 e⁻", "note": "ωB97M-V is 0.45 eV from CCSD(T) for this value, so the main value is unsure. CCSD(T) is unsure, since its triples move it by 0.75 eV for this value.", "ωB97M-V": 14.18, "PBE0-D3(BJ)": 14.27, "r²SCAN-D4": 14.78, "B2GP-PLYP-D3(BJ)": 14.57, "CCSD(T)": 14.63}, {"member": "e⁻ + MoOF2 → MoF2⁺ + O + 2 e⁻", "note": "ωB97M-V is 0.40 eV from CCSD(T) for this value, so the main value is unsure. CCSD(T) is unsure, since its triples move it by 0.62 eV for this value.", "ωB97M-V": 15.31, "PBE0-D3(BJ)": 15.34, "r²SCAN-D4": 15.77, "B2GP-PLYP-D3(BJ)": 15.69, "CCSD(T)": 15.71}, {"member": "e⁻ + MoOF3 → MoF3⁺ + O + 2 e⁻", "ωB97M-V": 15.34, "PBE0-D3(BJ)": 15.32, "r²SCAN-D4": 15.57, "B2GP-PLYP-D3(BJ)": 15.68, "CCSD(T)": 15.61}, {"member": "e⁻ + MoOF4 → MoF4⁺ + O + 2 e⁻", "note": "ωB97M-V is 0.41 eV from CCSD(T) for this value, so the main value is unsure.", "ωB97M-V": 15.13, "PBE0-D3(BJ)": 15.11, "r²SCAN-D4": 15.5, "B2GP-PLYP-D3(BJ)": 15.59, "CCSD(T)": 15.54}], "agreement": {"margin": 0.05, "all methods": {"on_each_member's_sign": {"agree": 5, "disagree": 0}, "on_each_pair's_order": {"agree": 9, "disagree": 0, "too_close_to_tell": 1}}, "PBE0-D3(BJ) against ωB97M-V": {"on_each_member's_sign": {"agree": 5, "disagree": 0}, "on_each_pair's_order": {"agree": 9, "disagree": 0, "too_close_to_tell": 1}, "mean_difference": 0.048, "mean_absolute_difference_as_percent_of_the_mean_size": 0.4, "mean_absolute_difference_in_changes_between_members_as_percent_of_their_mean_size": 6.1}, "r²SCAN-D4 against ωB97M-V": {"on_each_member's_sign": {"agree": 5, "disagree": 0}, "on_each_pair's_order": {"agree": 9, "disagree": 0, "too_close_to_tell": 1}, "mean_difference": 0.478, "mean_absolute_difference_as_percent_of_the_mean_size": 3.3, "mean_absolute_difference_in_changes_between_members_as_percent_of_their_mean_size": 16.1}, "B2GP-PLYP-D3(BJ) against ωB97M-V": {"on_each_member's_sign": {"agree": 5, "disagree": 0}, "on_each_pair's_order": {"agree": 9, "disagree": 0, "too_close_to_tell": 1}, "mean_difference": 0.384, "mean_absolute_difference_as_percent_of_the_mean_size": 2.7, "mean_absolute_difference_in_changes_between_members_as_percent_of_their_mean_size": 3.7}, "CCSD(T) against ωB97M-V": {"on_each_member's_sign": {"agree": 5, "disagree": 0}, "on_each_pair's_order": {"agree": 9, "disagree": 0, "too_close_to_tell": 1}, "mean_difference": 0.374, "mean_absolute_difference_as_percent_of_the_mean_size": 2.6, "mean_absolute_difference_in_changes_between_members_as_percent_of_their_mean_size": 5.6}}}, {"quantity": "the threshold at 0 K of dissociative attachment, with the electron on what remains, in eV", "methods_and_checks": ["A threshold is the least energy that an electron has to bring for the parts at rest, with no barrier or resonance calculated, and a negative one means that the step gives out energy. Single points in PySCF, in a triple-zeta basis with diffuse functions (quadruple zeta for CCSD(T)), on ωB97X-D3(BJ) structures, with a shared spin–orbit shift and, unless the value is vertical, zero-point energy. A member may never have been made. Each ion has the lowest form that any start reached. Other isomers weren't searched for, and may lie lower. Thresholds of attachment aren't checked against measurements."], "members": [{"member": "e⁻ + MoO → Mo⁻ + O", "ωB97M-V": 4.55, "PBE0-D3(BJ)": 4.7, "r²SCAN-D4": 5.01, "B2GP-PLYP-D3(BJ)": 4.89, "CCSD(T)": 4.63}, {"member": "e⁻ + MoOF → MoF⁻ + O", "note": "The methods disagree on the spin of MoF⁻: the septet is lower in r²SCAN-D4, by up to 0.07 eV. The relaxed MoF⁻ is taken as the quintet in every method.", "ωB97M-V": 5.44, "PBE0-D3(BJ)": 5.58, "r²SCAN-D4": 5.9, "B2GP-PLYP-D3(BJ)": 5.88, "CCSD(T)": 5.68}, {"member": "e⁻ + MoOF2 → MoF2⁻ + O", "note": "CCSD(T) is unsure, since its triples move it by 0.76 eV for this value. The quartet of MoF2⁻ lies too close to its sextet to be sure of its spin.", "ωB97M-V": 5.36, "PBE0-D3(BJ)": 5.17, "r²SCAN-D4": 5.54, "B2GP-PLYP-D3(BJ)": 5.58, "CCSD(T)": 5.44}, {"member": "e⁻ + MoOF3 → MoF3⁻ + O", "note": "CCSD(T) is unsure, since its triples move it by 0.88 eV for this value. The triplet of MoF3⁻ lies too close to its quintet to be sure of its spin.", "ωB97M-V": 4.61, "PBE0-D3(BJ)": 4.59, "r²SCAN-D4": 5.09, "B2GP-PLYP-D3(BJ)": 4.97, "CCSD(T)": 4.78}, {"member": "e⁻ + MoOF4 → MoF4⁻ + O", "note": "CCSD(T) is unsure, since its triples move it by 1.12 eV for this value.", "ωB97M-V": 3.12, "PBE0-D3(BJ)": 3.31, "r²SCAN-D4": 4.08, "B2GP-PLYP-D3(BJ)": 3.73, "CCSD(T)": 3.47}], "agreement": {"margin": 0.05, "all methods": {"on_each_member's_sign": {"agree": 5, "disagree": 0}, "on_each_pair's_order": {"agree": 9, "disagree": 1}}, "PBE0-D3(BJ) against ωB97M-V": {"on_each_member's_sign": {"agree": 5, "disagree": 0}, "on_each_pair's_order": {"agree": 9, "disagree": 1}, "mean_difference": 0.054, "mean_absolute_difference_as_percent_of_the_mean_size": 3.0, "mean_absolute_difference_in_changes_between_members_as_percent_of_their_mean_size": 17.1}, "r²SCAN-D4 against ωB97M-V": {"on_each_member's_sign": {"agree": 5, "disagree": 0}, "on_each_pair's_order": {"agree": 10, "disagree": 0}, "mean_difference": 0.508, "mean_absolute_difference_as_percent_of_the_mean_size": 11.0, "mean_absolute_difference_in_changes_between_members_as_percent_of_their_mean_size": 29.0}, "B2GP-PLYP-D3(BJ) against ωB97M-V": {"on_each_member's_sign": {"agree": 5, "disagree": 0}, "on_each_pair's_order": {"agree": 10, "disagree": 0}, "mean_difference": 0.394, "mean_absolute_difference_as_percent_of_the_mean_size": 8.5, "mean_absolute_difference_in_changes_between_members_as_percent_of_their_mean_size": 16.1}, "CCSD(T) against ωB97M-V": {"on_each_member's_sign": {"agree": 5, "disagree": 0}, "on_each_pair's_order": {"agree": 10, "disagree": 0}, "mean_difference": 0.184, "mean_absolute_difference_as_percent_of_the_mean_size": 4.0, "mean_absolute_difference_in_changes_between_members_as_percent_of_their_mean_size": 12.8}}}]}